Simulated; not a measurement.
{"formula": "MnRu4Al3", "space_group": "P4/mmm", "property": "electric field gradients and quadrupole couplings", "method": {"name": "r²SCAN", "program": "dft", "known_error": "In our tests on 74 crystals, none a known magnet or with a U, 83 quadrupole couplings lay typically 10% from the measured ones, but small ones can be far off, and in four salts with nearly degenerate d orbitals Fe's Mössbauer splittings were mostly 1.6 to 3 times too large."}, "notes": ["The gradients are for atoms at rest. Vzz is the tensor's principal value of largest size. A coupling is the size of eQVzz/h, for the isotope's tabulated quadrupole moment Q (Stone, IAEA, INDC(NDS)-0833, 2021). A site's number counts its element's sites in the structure's order.", "The remaining notes are on the crystal's structure and ground state.", "r²SCAN can give a metal moments that are too large, or that the real one lacks, and can choose the wrong order."], "caution": "Some of these results are doubtful; see the notes after them.", "values": {"sites": {"Mn": {"Vzz_1e21_V_per_m2": 0.27, "asymmetry": 0.5, "isotope": "55Mn", "quadrupole_coupling_size_MHz": 2.16, "highest_NQR_line_MHz": 0.621}, "Ru": {"Vzz_1e21_V_per_m2": 1.62, "asymmetry": 0.76, "isotope": "101Ru", "quadrupole_coupling_size_MHz": 18.0, "highest_NQR_line_MHz": 4.95}, "Al1": {"Vzz_1e21_V_per_m2": -0.45, "asymmetry": 0.07, "Vzz_axis": "along c", "isotope": "27Al", "quadrupole_coupling_size_MHz": 1.6, "highest_NQR_line_MHz": 0.481}, "Al2": {"Vzz_1e21_V_per_m2": 0.32, "asymmetry": 0.05, "Vzz_axis": "along c", "isotope": "27Al", "quadrupole_coupling_size_MHz": 1.14, "highest_NQR_line_MHz": 0.343}, "Al3": {"Vzz_1e21_V_per_m2": 0.08, "asymmetry": 0.91, "Vzz_axis": "at right angles to c", "isotope": "27Al", "quadrupole_coupling_size_MHz": 0.295, "highest_NQR_line_MHz": 0.079}}}, "structure": {"cell": {"a": 4.207, "c": 5.962}, "sites": [["Mn", "1a", 0, 0, 0], ["Ru", "4i", 0, 0.5, 0.2486], ["Al", "1b", 0, 0, 0.5], ["Al", "1c", 0.5, 0.5, 0], ["Al", "1d", 0.5, 0.5, 0.5]], "relaxed_in": "r²SCAN", "starting_structure": "a guess, made by putting other elements into another crystal's structure, and relaxing or resizing it with learned potentials"}, "ground_state": {"method": "r²SCAN", "program": "dft", "energy_above_hull_meV_per_atom": 0, "magnetic_order": "antiferromagnetic"}, "notes_on_the_results": {"notes": ["By Löwdin's projections, Al1's p orbital along the axis of Vzz holds 0.82 electrons, and the two across it 0.72 each on average; Al2's p orbital along the axis of Vzz holds 0.71 electrons, and the two across it 0.79 each on average; Al3's p orbital along the axis of Vzz holds 0.73 electrons, and the two across it 0.73 each on average. These counts move charge from anions to cations, so they compare only between sites with like neighbours, and to about 0.03 electron. In our tests an imbalance of under 0.2 electron followed the gradient poorly.", "At Mn and Ru, a coarser mesh of k-points may change the gradient by up to a quarter, or by 0.04 × 10²¹ V/m² where it is small.", "The gradients are those of the magnetic state, whose order, uneven filling of the orbitals or slight distortion can give a site a gradient or an asymmetry that the structure's symmetry forbids. Where it makes a site's atoms differ, the largest is given. Vzz runs from +1.36 to +1.62 at Ru. An NQR line leaves out the hyperfine field of that order, which would split it.", "Where the asymmetry is near 1, Vzz's sign and axis say little."]}, "run_times": {"this_property": ["r²SCAN single point with electric field gradients, 2 runs (16 atoms, spin-polarised): 19 s (420 k-points) and 37 s (880 k-points) on 16 vCPUs (AMD EPYC).", "r²SCAN single point (16 atoms, 420 k-points, spin-polarised): 26 s on 16 vCPUs (AMD EPYC).", "Together these used 22 vCPU-minutes."]}}